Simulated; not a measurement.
{"formula": "W2O3(PO4)2", "space_group": "P2_1/m", "property": "electric field gradients and quadrupole couplings", "method": {"name": "r²SCAN", "program": "dft", "known_error": "In our tests on 74 crystals, 83 quadrupole couplings of various elements lay typically 10% from the measured ones, and within 25% four times in five, though small ones can be far off."}, "notes": ["The gradients are for atoms at rest. Vzz is the tensor's principal value of largest size. A coupling is the size of eQVzz/h, for the isotope's tabulated quadrupole moment Q (Stone, IAEA, INDC(NDS)-0833, 2021). A site's number counts its element's sites in the structure's order.", "Spin–orbit coupling is left out, which can move the gradients at and beside W. In our tests it moved some heavy elements' by next to nothing, and Bi's in Bi₂Se₃ by over half.", "We haven't compared a gradient at W1, W2 and W3 with measurement, so the known error doesn't cover it.", "The remaining notes are on the crystal's structure and ground state.", "The gap in r²SCAN is typically 20 to 30% too narrow, by our tests."], "caution": "Some of these results are doubtful; see the notes after them.", "structure": {"cell": {"a": 7.844, "b": 12.541, "c": 7.853, "beta": 92.47}, "sites": [["W", "2e", 0.3601, 0.25, 0.6989], ["W", "2e", 0.6353, 0.25, 0.3086], ["W", "4f", 0.1535, 0.0032, 0.1905], ["P", "2e", 0.073, 0.25, 0.3464], ["P", "2e", 0.7502, 0.25, 0.8952], ["P", "4f", 0.2513, 0.0044, 0.6154], ["O", "2a", 0, 0, 0], ["O", "2e", 0.2067, 0.25, 0.8432], ["O", "2e", 0.2082, 0.25, 0.4938], ["O", "2e", 0.4496, 0.25, 0.1901], ["O", "2e", 0.555, 0.25, 0.8521], ["O", "2e", 0.5603, 0.25, 0.5177], ["O", "2e", 0.7782, 0.25, 0.0857], ["O", "2e", 0.8964, 0.25, 0.4127], ["O", "4f", 0.0742, 0.0267, 0.6692], ["O", "4f", 0.1044, 0.1514, 0.2346], ["O", "4f", 0.1693, 0.6523, 0.1869], ["O", "4f", 0.2617, 0.5043, 0.42], ["O", "4f", 0.3312, 0.5952, 0.6976], ["O", "4f", 0.3332, 0.0253, 0.0855], ["O", "4f", 0.373, 0.0977, 0.6686]], "relaxed_in": "r²SCAN", "starting_structure": "a calculated one from the Open Quantum Materials Database"}, "values": {"sites": {"W1": {"Vzz_1e21_V_per_m2": -16.7, "asymmetry": 0.62}, "W2": {"Vzz_1e21_V_per_m2": -16.2, "asymmetry": 0.84}, "W3": {"Vzz_1e21_V_per_m2": 14.4, "asymmetry": 0.62}, "P1": {"Vzz_1e21_V_per_m2": -3.19, "asymmetry": 0.4}, "P2": {"Vzz_1e21_V_per_m2": 2.68, "asymmetry": 0.88}, "P3": {"Vzz_1e21_V_per_m2": -2.45, "asymmetry": 0.48}, "O1": {"Vzz_1e21_V_per_m2": -6.73, "asymmetry": 0.55, "Vzz_axis": "at 86° to its shortest bond (to W)", "isotope": "17O", "quadrupole_coupling_size_MHz": 4.17, "highest_NQR_line_MHz": 1.19}, "O2": {"Vzz_1e21_V_per_m2": -6.11, "asymmetry": 0.03, "Vzz_axis": "towards a neighbouring W", "isotope": "17O", "quadrupole_coupling_size_MHz": 3.78, "highest_NQR_line_MHz": 1.13}, "O3": {"Vzz_1e21_V_per_m2": 11.9, "asymmetry": 0.19, "Vzz_axis": "towards a neighbouring P", "isotope": "17O", "quadrupole_coupling_size_MHz": 7.39, "highest_NQR_line_MHz": 2.2}, "O4": {"Vzz_1e21_V_per_m2": -5.06, "asymmetry": 0.84, "Vzz_axis": "towards a neighbouring W", "isotope": "17O", "quadrupole_coupling_size_MHz": 3.13, "highest_NQR_line_MHz": 0.851}, "O5": {"Vzz_1e21_V_per_m2": 10.6, "asymmetry": 0.37, "Vzz_axis": "towards a neighbouring P", "isotope": "17O", "quadrupole_coupling_size_MHz": 6.54, "highest_NQR_line_MHz": 1.91}, "O6": {"Vzz_1e21_V_per_m2": -4.18, "asymmetry": 0.31, "Vzz_axis": "at 74° to its shortest bond (to W)", "isotope": "17O", "quadrupole_coupling_size_MHz": 2.59, "highest_NQR_line_MHz": 0.762}, "O7": {"Vzz_1e21_V_per_m2": 10.0, "asymmetry": 0.0, "Vzz_axis": "along c (towards a neighbouring P)", "isotope": "17O", "quadrupole_coupling_size_MHz": 6.2, "highest_NQR_line_MHz": 1.86}, "O8": {"Vzz_1e21_V_per_m2": 9.39, "asymmetry": 0.15, "Vzz_axis": "towards a neighbouring P", "isotope": "17O", "quadrupole_coupling_size_MHz": 5.81, "highest_NQR_line_MHz": 1.74}, "O9": {"Vzz_1e21_V_per_m2": 9.84, "asymmetry": 0.12, "Vzz_axis": "towards a neighbouring P", "isotope": "17O", "quadrupole_coupling_size_MHz": 6.09, "highest_NQR_line_MHz": 1.82}, "O10": {"Vzz_1e21_V_per_m2": 11.1, "asymmetry": 0.32, "Vzz_axis": "towards a neighbouring P", "isotope": "17O", "quadrupole_coupling_size_MHz": 6.89, "highest_NQR_line_MHz": 2.03}, "O11": {"Vzz_1e21_V_per_m2": 10.9, "asymmetry": 0.1, "Vzz_axis": "towards a neighbouring P", "isotope": "17O", "quadrupole_coupling_size_MHz": 6.77, "highest_NQR_line_MHz": 2.03}, "O12": {"Vzz_1e21_V_per_m2": 10.6, "asymmetry": 0.15, "Vzz_axis": "towards a neighbouring P", "isotope": "17O", "quadrupole_coupling_size_MHz": 6.54, "highest_NQR_line_MHz": 1.95}, "O13": {"Vzz_1e21_V_per_m2": 11.0, "asymmetry": 0.07, "Vzz_axis": "towards a neighbouring P", "isotope": "17O", "quadrupole_coupling_size_MHz": 6.83, "highest_NQR_line_MHz": 2.05}, "O14": {"Vzz_1e21_V_per_m2": -5.91, "asymmetry": 0.31, "Vzz_axis": "towards a neighbouring W", "isotope": "17O", "quadrupole_coupling_size_MHz": 3.66, "highest_NQR_line_MHz": 1.08}, "O15": {"Vzz_1e21_V_per_m2": 10.1, "asymmetry": 0.45, "Vzz_axis": "towards a neighbouring P", "isotope": "17O", "quadrupole_coupling_size_MHz": 6.27, "highest_NQR_line_MHz": 1.81}}}, "ground_state": {"method": "r²SCAN", "program": "dft", "energy_above_hull_meV_per_atom": 5, "magnetic_order": "none"}, "notes_on_the_results": {"notes": ["By Löwdin's projections, O10's p orbital along the axis of Vzz holds 1.52 electrons, and the two across it 1.76 each on average; O13's p orbital along the axis of Vzz holds 1.52 electrons, and the two across it 1.77 each on average; O3's p orbital along the axis of Vzz holds 1.52 electrons, and the two across it 1.78 each on average. These counts move charge from anions to cations, so they compare only between sites with like neighbours, and to about 0.03 electron. In our tests such counts followed large changes of a gradient, but not always those of about 10%.", "Where the asymmetry is near 1, Vzz's sign and axis say little.", "The remaining notes are on the crystal's structure and ground state.", "The crystal lies 5 meV per atom above another structure of this formula, one from the Materials Project in space group Pnma."]}, "run_times": {"this_property": ["r²SCAN single point with electric field gradients (60 atoms, 60 k-points): 38 s on 16 vCPUs (Intel Xeon).", "r²SCAN single point (60 atoms, 60 k-points): 63 s on 16 vCPUs (Intel Xeon).", "Together these used 27 vCPU-minutes."]}}